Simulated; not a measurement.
{"formula": "PtCrSe4", "space_group": "C2/m", "property": "plasma frequency and Fermi velocity", "method": {"name": "r²SCAN+rVV10", "program": "The DFT code and BoltzTraP2 26.3.1", "known_error": "In our tests on 28 metals, its plasma frequencies missed the measured ones by 13% in the median and were mostly too high, most of all in the magnets Fe and FeSn, at 1.7 and 2.6 times the measured."}, "notes": ["BoltzTraP2 interpolated the bands from 262 irreducible k-points. The sums over the Fermi surface are at 300 K, without spin–orbit coupling. The plasma frequency is Drude's, unscreened. All electrons are taken to have one mean free path λ, which isn't calculated. Correlations that make electrons heavier are left out.", "These are the figures of the magnetic order that is given, and can change much with that order.", "The remaining notes are on the crystal's structure and ground state.", "Without a U, r²SCAN+rVV10 can turn an insulating sulfide or selenide with moments into a metal, as r²SCAN did GaV₄S₈ in our tests, though most such metals had no gap in HSE06 either.", "r²SCAN+rVV10 can give a metal moments that are too large, or that the real one lacks, and can choose the wrong order."], "structure": {"cell": {"a": 12.331, "b": 3.689, "c": 6.313, "beta": 120.63}, "sites": [["Pt", "2a", 0, 0, 0], ["Cr", "2d", 0, 0.5, 0.5], ["Se", "4i", 0.1271, 0, 0.4636], ["Se", "4i", 0.3733, 0, 0.0377]], "relaxed_in": "r²SCAN+rVV10", "starting_structure": "a calculated one from the Alexandria database"}, "values": {"plasma_frequency_eV": 2.7, "rms_fermi_velocity_1e5_m_per_s": 3.83, "resistivity_times_mean_free_path_1e-16_ohm_m2": 28.7, "lowest_plasma_frequency_eV": 2.01, "highest_plasma_frequency_eV": 3.25, "resistivity_times_mean_free_path_along_best_axis_1e-16_ohm_m2": 20.2, "resistivity_times_mean_free_path_along_worst_axis_1e-16_ohm_m2": 47.7}, "ground_state": {"method": "r²SCAN+rVV10", "program": "dft", "energy_above_hull_meV_per_atom": 37, "magnetic_order": "antiferromagnetic"}, "notes_on_the_results": {"notes": ["The plasma frequency is 3.25 eV along b, 2.70 at 12° from the normal to the ab plane and 2.01 at 12° from a, with a root mean square of 2.70. On their own k-mesh, these sums have 0.39 states per eV and atom at the Fermi level.", "The resistivity times λ is 20.2 × 10⁻¹⁶ Ω m² along b, 29.3 at 15° from the normal to the ab plane and 47.7 at 15° from a, with a harmonic mean of 28.7."]}, "run_times": {"this_property": ["r²SCAN+rVV10 single point with band energies, 3 runs (12 atoms, 384 k-points, spin-polarised): from 38 s (bands at 109 k-points) to 71 s (bands at 320 k-points) on 16 vCPUs, summing to 2.6 min.", "BoltzTraP2, band interpolation and Boltzmann transport, 2 runs (12 atoms, 12 bands): 4 s (109 irreducible k-points) and 4 s (262 irreducible k-points) on 4 vCPUs (AMD EPYC).", "Together these used 42 vCPU-minutes."]}}